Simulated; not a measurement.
{"formula": "TaRu3", "space_group": "R-3m", "property": "electric field gradients and quadrupole couplings", "method": {"name": "r²SCAN", "program": "dft", "known_error": "In our tests on 74 crystals, 83 quadrupole couplings of various elements lay typically 10% from the measured ones, and within 25% four times in five, though small ones can be far off."}, "notes": ["The gradients are for atoms at rest. Vzz is the tensor's principal value of largest size. A coupling is the size of eQVzz/h, for the isotope's tabulated quadrupole moment Q (Stone, IAEA, INDC(NDS)-0833, 2021). A site's number counts its element's sites in the structure's order.", "Spin–orbit coupling is left out, which can move the gradients at and beside Ta. In our tests it moved some heavy elements' by next to nothing, and Bi's in Bi₂Se₃ by over half."], "caution": "Some of these results are doubtful; see the notes after them.", "structure": {"cell": {"a": 5.517, "c": 19.825}, "sites": [["Ta", "3a", 0, 0, 0], ["Ta", "6c", 0, 0, 0.2252], ["Ru", "9e", 0.5, 0, 0], ["Ru", "18h", 0.1665, 0.8335, 0.1124]], "relaxed_in": "r²SCAN", "starting_structure": "a calculated one from the Alexandria database"}, "values": {"sites": {"Ta1": {"Vzz_1e21_V_per_m2": -6.47, "asymmetry": 0.0, "isotope": "181Ta", "quadrupole_coupling_size_MHz": 496, "highest_NQR_line_MHz": 106}, "Ta2": {"Vzz_1e21_V_per_m2": -1.67, "asymmetry": 0.0, "isotope": "181Ta", "quadrupole_coupling_size_MHz": 128, "highest_NQR_line_MHz": 27.4}, "Ru1": {"Vzz_1e21_V_per_m2": 0.45, "asymmetry": 0.56, "Vzz_axis": "towards a neighbouring Ta", "isotope": "101Ru", "quadrupole_coupling_size_MHz": 5.01, "highest_NQR_line_MHz": 1.43}, "Ru2": {"Vzz_1e21_V_per_m2": 2.37, "asymmetry": 0.97, "isotope": "101Ru", "quadrupole_coupling_size_MHz": 26.4, "highest_NQR_line_MHz": 7.01}}}, "ground_state": {"method": "r²SCAN", "program": "dft", "energy_above_hull_meV_per_atom": 67, "magnetic_order": "none"}, "notes_on_the_results": {"notes": ["By Löwdin's projections, Ru1's d orbitals hold 7.27 electrons, and dxy + dx²−y² − (dxz + dyz)/2 − dz² is −0.03, with z along the axis of Vzz; Ru2's d orbitals hold 7.27 electrons, and dxy + dx²−y² − (dxz + dyz)/2 − dz² is +0.04, with z along the axis of Vzz. These counts move charge from anions to cations, so they compare only between sites with like neighbours, and to about 0.03 electron. A positive imbalance makes Vzz more positive, but uneven p orbitals, which aren't counted, often outweigh it.", "At Ta1 and Ta2, a coarser mesh of k-points may change the gradient by up to a quarter, or by 0.04 × 10²¹ V/m² where it is small.", "Where the asymmetry is near 1, Vzz's sign and axis say little."]}, "run_times": {"this_property": ["r²SCAN single point with electric field gradients (12 atoms, 1,372 k-points): 14 s on 16 vCPUs (AMD EPYC).", "r²SCAN single point with electric field gradients (12 atoms, 675 k-points): 23 s on 4 vCPUs (AMD EPYC).", "r²SCAN single point (12 atoms, 675 k-points): 33 s on 4 vCPUs (AMD EPYC).", "Together these used 7.5 vCPU-minutes."]}}